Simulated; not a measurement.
{"formula": "Y2S", "space_group": "P-3m1", "property": "magnetic ground state among collinear orders", "method": {"name": "r²SCAN+rVV10", "program": "dft", "known_error": "On metals with no moment on V to Ni or in an f shell in our tests, it told rightly whether a magnet has a net moment or is an antiferromagnet in 4 of 7, gave moments to 7 of 18 that have no magnetic order, and made weak magnets' moments several times too large. Its competing phases and elements may have used any of our builds. Put on one zero, their energies agreed within 0.13 meV per atom in nine of ten, but about one magnetic run in fifty ended in another state."}, "notes": ["The moments are spins alone, and a site's is that within a sphere whose radius is about 0.4 of its atom's shortest bond.", "A label such as Y1 counts that element's sites, in the structure's order."], "caution": "Some of these results are doubtful; see the notes after them.", "values": {"magnetic_order": "antiferromagnetic", "kind_of_order_is_decided_in_this_method": true, "net_moment_μB_per_formula_unit": 0.0, "site_moments_μB": {"Y1": [0.12, -0.12], "Y2": [0.1, -0.1], "Y3": [0.14, -0.14]}, "list_of_orders": [{"order": "spins opposed in none of the Y3–Y3 pairs at 3.66 Å, all of the Y1–Y3 pairs at 3.96 Å, all at 5.47 Å and all of the Y1–Y1 pairs at 9.23 Å", "energy_meV_per_magnetic_atom": -8.6}, {"order": "the ground state's order (spins opposed in all of the Y3–Y3 pairs at 3.66 Å, all of the Y1–Y3 pairs at 3.96 Å, all at 5.47 Å and all of the Y1–Y1 pairs at 9.23 Å)", "energy_meV_per_magnetic_atom": -7.9}, {"order": "parallel spins", "energy_meV_per_magnetic_atom": 0}]}, "structure": {"cell": {"a": 3.773, "c": 18.812}, "sites": [["Y", "2c", 0, 0, 0.2458], ["Y", "2d", "1/3", "2/3", 0.0865], ["Y", "2d", "1/3", "2/3", 0.4202], ["S", "1a", 0, 0, 0], ["S", "2d", "1/3", "2/3", 0.6675]], "relaxed_in": "r²SCAN+rVV10", "starting_structure": "a calculated one from the Alexandria database"}, "ground_state": {"method": "r²SCAN+rVV10", "program": "dft", "energy_above_hull_meV_per_atom": 31}, "notes_on_the_results": {"notes": ["By their coarse meshes of k-points, the list's energies can be several meV off.", "Another structure of this formula, one from OQMD in space group P4/nmm, lies 22 meV per atom below the crystal.", "Spins are opposed in all of the Y1–Y2 pairs at 3.70 Å and in all of the Y3–Y3 pairs at 3.71 Å. The spins form alternating (001) layers, 3.0 to 3.3 Å apart. The pairs that S bridges at over 140° are Y–S–Y at 5.44 Å (180°) and 5.45 Å (180°), all opposed. DFT often gives a metal weak moments that the real one lacks, so this one's may not be real.", "This is the lowest state found from ten collinear starts. The list's distances and energies, per Y, are from rougher runs with fewer k-points, on the structure relaxed from parallel spins. With the two compared states relaxed and with the full k-points, this state lies 9.2 meV per Y below parallel spins. The order that is lowest in the list ends 0.1 meV per Y above this one. The list leaves out further states, from +1.2 up."]}}